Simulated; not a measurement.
{"formula": "Cu2HgGeTeS3", "space_group": "Cm", "property": "band gap", "method": {"name": "HSE06, without phonons or spin–orbit coupling, but for the values that name the coupling", "program": "dft", "known_error": "In our tests on 80 compounds of Cu or Ag, HSE06 missed the measured gap by 0.35 eV on average, and was usually too narrow."}, "notes": ["The change that spin–orbit coupling makes to the gap is from HSE06 made self-consistent with it."], "values": {"band_gap_eV": 0.85, "gap_type": "direct", "valence_top_at": "Γ", "conduction_bottom_at": "Γ", "least_direct_gap_eV": 0.85, "band_gap_with_spin_orbit_eV": 0.79, "least_direct_gap_with_spin_orbit_eV": 0.79}, "structure": {"cell": {"a": 8.054, "b": 8.013, "c": 6.686, "beta": 125.65}, "sites": [["Cu", "4b", 0, 0.223, 0], ["Hg", "2a", 0.4894, 0, 0.4715], ["Ge", "2a", 0.9614, 0, 0.4617], ["Te", "2a", 0.3535, 0, 0.764], ["S", "2a", 0.8818, 0, 0.7364], ["S", "4b", 0.3461, 0.2755, 0.2049]], "relaxed_in": "r²SCAN", "starting_structure": "a calculated one from the Open Quantum Materials Database"}, "ground_state": {"method": "r²SCAN", "program": "dft", "energy_above_hull_meV_per_atom": 73, "band_gap_eV": 0.2, "band_gap_with_spin_orbit_eV": 0.17, "magnetic_order": "none"}, "notes_on_the_results": {"notes": ["The coupling changes the ground state's gap, and its direct gaps on average, by so little that the bands are taken not to be inverted by it."]}, "run_times": {"this_property": ["HSE06 single point with band energies, 4 runs (8 atoms): from 27 s (80 k-points, bands at 2 k-points) to 53 s (80 k-points, bands at 5 k-points) on 16 vCPUs (AMD EPYC), summing to 2.7 min.", "HSE06 single point, 2 runs (8 atoms): 52 s (80 k-points) and 56 s (75 k-points) on 16 vCPUs (AMD EPYC).", "HSE06+SOC single point with band energies, 4 runs (8 atoms, 75 k-points): from 5.0 min (bands at 1 k-point) to 7.2 min (bands at 9 k-points) on 16 vCPUs (AMD EPYC), summing to 24 min.", "Together these used 7.5 vCPU-hours."]}}